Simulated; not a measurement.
{"series": "A free film of monoclinic (P2₁/c) ZrO2 with (001) faces, 6 layers of cations thick, at its crystal's own lattice, with n × (NH3 taken up) on each face of the cell", "what_changes": "the number n", "about": "These values are gathered from the members' own records, and the series may have further members that aren't given here. A pair of members is compared in the methods that have both. The methods disagree on it if two put it in opposite orders, each by more than any stated margin, and it's otherwise too close to tell if one is within that margin. Signs are counted likewise. A percentage is null where the mean size is within the margin. Agreement between methods doesn't show that they're right.", "quantities": [{"quantity": "the mean surface energy of its two faces, against free NH3 at 0 K, in J/m²", "methods_and_checks": ["Single points, in VASP unless another code is named, on r²SCAN+rVV10 structures that the learned potential PET-MAD searched, at 0 K with static nuclei. One-shot HSE06 is HSE06's energy and levels on r²SCAN+rVV10's orbitals, without self-consistency. r²SCAN+rVV10's adsorption energies of water, with no vibrations, against 10 heats measured on oxides' powders: 39% off on average (our mark is 25%), and 10 are too large in size; the changes between them are 59% off (mark 50%), and 26 of 33 go the right way. This missed our marks. r²SCAN+rVV10's adsorption energies of water and ammonia, with no vibrations, against 6 from thermal desorption off single faces of TiO2 and MgO: 24% off on average (our mark is 25%), and 5 are too large in size; the changes between them are 40% off (mark 50%), and 6 of 6 go the right way. This met our marks. r²SCAN+rVV10's surface energies with water, against 7 measured on powders: 62% off on average (our mark is 25%), and 0 are too large in size; the changes between them are 92% off (mark 50%), and 13 of 17 go the right way. This missed our marks. A search with twice the effort, from another seed, found a lower form, by over 0.02 J/m², in 3 of 34 films with an ending or moved ions that keep their phase. The largest gain was 0.09 J/m², or 8% of their mean surface energy. The records give the forms so found, but a film with no such start may have missed as much."], "members": [{"member": "n = 1", "r²SCAN+rVV10": 0.923, "r²SCAN": 0.807, "PBEsol": 0.708, "LDA": 0.67, "one-shot HSE06": 0.782, "HSE06": 0.779}, {"member": "n = 2", "note": "The first empty level of the film lies so near the vacuum's that it may be a state of the vacuum.", "r²SCAN+rVV10": 0.418, "r²SCAN": 0.412, "PBEsol": 0.304, "LDA": 0.045, "one-shot HSE06": 0.492, "HSE06": 0.487}], "agreement": {"margin": 0.02, "all methods": {"on_each_member's_sign": {"agree": 2, "disagree": 0}, "on_each_pair's_order": {"agree": 1, "disagree": 0}}, "r²SCAN against r²SCAN+rVV10": {"on_each_member's_sign": {"agree": 2, "disagree": 0}, "on_each_pair's_order": {"agree": 1, "disagree": 0}, "mean_difference": -0.061, "mean_absolute_difference_as_percent_of_the_mean_size": 9.1, "mean_absolute_difference_in_changes_between_members_as_percent_of_their_mean_size": 21.8}, "PBEsol against r²SCAN+rVV10": {"on_each_member's_sign": {"agree": 2, "disagree": 0}, "on_each_pair's_order": {"agree": 1, "disagree": 0}, "mean_difference": -0.165, "mean_absolute_difference_as_percent_of_the_mean_size": 24.5, "mean_absolute_difference_in_changes_between_members_as_percent_of_their_mean_size": 20.0}, "LDA against r²SCAN+rVV10": {"on_each_member's_sign": {"agree": 2, "disagree": 0}, "on_each_pair's_order": {"agree": 1, "disagree": 0}, "mean_difference": -0.313, "mean_absolute_difference_as_percent_of_the_mean_size": 46.7, "mean_absolute_difference_in_changes_between_members_as_percent_of_their_mean_size": 23.8}, "one-shot HSE06 against r²SCAN+rVV10": {"on_each_member's_sign": {"agree": 2, "disagree": 0}, "on_each_pair's_order": {"agree": 1, "disagree": 0}, "mean_difference": -0.0335, "mean_absolute_difference_as_percent_of_the_mean_size": 16.0, "mean_absolute_difference_in_changes_between_members_as_percent_of_their_mean_size": 42.6}, "HSE06 against r²SCAN+rVV10": {"on_each_member's_sign": {"agree": 2, "disagree": 0}, "on_each_pair's_order": {"agree": 1, "disagree": 0}, "mean_difference": -0.0375, "mean_absolute_difference_as_percent_of_the_mean_size": 15.9, "mean_absolute_difference_in_changes_between_members_as_percent_of_their_mean_size": 42.2}}}, {"quantity": "the film's energy over the compound's usual crystal, against free NH3 at 0 K, in meV per cation", "methods_and_checks": ["Single points, in VASP unless another code is named, on r²SCAN+rVV10 structures that the learned potential PET-MAD searched, at 0 K with static nuclei. One-shot HSE06 is HSE06's energy and levels on r²SCAN+rVV10's orbitals, without self-consistency. r²SCAN+rVV10's adsorption energies of water, with no vibrations, against 10 heats measured on oxides' powders: 39% off on average (our mark is 25%), and 10 are too large in size; the changes between them are 59% off (mark 50%), and 26 of 33 go the right way. This missed our marks. r²SCAN+rVV10's adsorption energies of water and ammonia, with no vibrations, against 6 from thermal desorption off single faces of TiO2 and MgO: 24% off on average (our mark is 25%), and 5 are too large in size; the changes between them are 40% off (mark 50%), and 6 of 6 go the right way. This met our marks. r²SCAN+rVV10's surface energies with water, against 7 measured on powders: 62% off on average (our mark is 25%), and 0 are too large in size; the changes between them are 92% off (mark 50%), and 13 of 17 go the right way. This missed our marks. A search with twice the effort, from another seed, found a lower form, by over 0.02 J/m², in 3 of 34 films with an ending or moved ions that keep their phase. The largest gain was 0.09 J/m², or 8% of their mean surface energy. The records give the forms so found, but a film with no such start may have missed as much."], "members": [{"member": "n = 1", "r²SCAN+rVV10": 257.7, "r²SCAN": 225.3, "PBEsol": 197.8, "LDA": 187.1, "one-shot HSE06": 218.5, "HSE06": 217.6}, {"member": "n = 2", "note": "The first empty level of the film lies so near the vacuum's that it may be a state of the vacuum.", "r²SCAN+rVV10": 116.8, "r²SCAN": 115.0, "PBEsol": 84.9, "LDA": 12.6, "one-shot HSE06": 137.4, "HSE06": 136.0}], "agreement": {"margin": 3.0, "all methods": {"on_each_member's_sign": {"agree": 2, "disagree": 0}, "on_each_pair's_order": {"agree": 1, "disagree": 0}}, "r²SCAN against r²SCAN+rVV10": {"on_each_member's_sign": {"agree": 2, "disagree": 0}, "on_each_pair's_order": {"agree": 1, "disagree": 0}, "mean_difference": -17.1, "mean_absolute_difference_as_percent_of_the_mean_size": 9.1, "mean_absolute_difference_in_changes_between_members_as_percent_of_their_mean_size": 21.7}, "PBEsol against r²SCAN+rVV10": {"on_each_member's_sign": {"agree": 2, "disagree": 0}, "on_each_pair's_order": {"agree": 1, "disagree": 0}, "mean_difference": -45.9, "mean_absolute_difference_as_percent_of_the_mean_size": 24.5, "mean_absolute_difference_in_changes_between_members_as_percent_of_their_mean_size": 19.9}, "LDA against r²SCAN+rVV10": {"on_each_member's_sign": {"agree": 2, "disagree": 0}, "on_each_pair's_order": {"agree": 1, "disagree": 0}, "mean_difference": -87.4, "mean_absolute_difference_as_percent_of_the_mean_size": 46.7, "mean_absolute_difference_in_changes_between_members_as_percent_of_their_mean_size": 23.8}, "one-shot HSE06 against r²SCAN+rVV10": {"on_each_member's_sign": {"agree": 2, "disagree": 0}, "on_each_pair's_order": {"agree": 1, "disagree": 0}, "mean_difference": -9.3, "mean_absolute_difference_as_percent_of_the_mean_size": 16.0, "mean_absolute_difference_in_changes_between_members_as_percent_of_their_mean_size": 42.4}, "HSE06 against r²SCAN+rVV10": {"on_each_member's_sign": {"agree": 2, "disagree": 0}, "on_each_pair's_order": {"agree": 1, "disagree": 0}, "mean_difference": -10.4, "mean_absolute_difference_as_percent_of_the_mean_size": 15.8, "mean_absolute_difference_in_changes_between_members_as_percent_of_their_mean_size": 42.1}}}, {"quantity": "the film's gap, in eV", "methods_and_checks": ["Single points, in VASP unless another code is named, on r²SCAN+rVV10 structures that the learned potential PET-MAD searched, at 0 K with static nuclei. One-shot HSE06 is HSE06's energy and levels on r²SCAN+rVV10's orbitals, without self-consistency. The crystals' ionisation energies in HSE06, one-shot or self-consistent, against 9 from photoemission on oxides and GaN: 7% off on average (our mark is 10%), and 3 are too large in size; the changes between them are 71% off (mark 50%), and 24 of 27 go the right way. This missed our marks. A search with twice the effort, from another seed, found a lower form, by over 0.02 J/m², in 3 of 34 films with an ending or moved ions that keep their phase. The largest gain was 0.09 J/m², or 8% of their mean surface energy. The records give the forms so found, but a film with no such start may have missed as much. With hydrogen on the faces, the levels depend on which of several nearly tied arrangements is lowest. In 33 of our first 94 watered films with several forms, those within 0.1 eV of each other differed by over 0.5 eV in the vacuum's step, and by up to 1.9 eV, or 30% of an ionisation energy. One-shot gaps are wider than self-consistent ones by 10% in TiO2, 32% in CeO2, and within 5% of them in our other compounds that had both."], "members": [{"member": "n = 1", "r²SCAN+rVV10": 3.7, "one-shot HSE06": 4.85, "HSE06": 4.76}, {"member": "n = 2", "note": "The first empty level of the film lies so near the vacuum's that it may be a state of the vacuum.", "r²SCAN+rVV10": 3.88, "one-shot HSE06": 4.5, "HSE06": 4.42}], "agreement": {"margin": 0.05, "all methods": {"on_each_member's_sign": {"agree": 2, "disagree": 0}, "on_each_pair's_order": {"agree": 0, "disagree": 1}}, "one-shot HSE06 against r²SCAN+rVV10": {"on_each_member's_sign": {"agree": 2, "disagree": 0}, "on_each_pair's_order": {"agree": 0, "disagree": 1}, "mean_difference": 0.885, "mean_absolute_difference_as_percent_of_the_mean_size": 23.4, "mean_absolute_difference_in_changes_between_members_as_percent_of_their_mean_size": 294.4}, "HSE06 against r²SCAN+rVV10": {"on_each_member's_sign": {"agree": 2, "disagree": 0}, "on_each_pair's_order": {"agree": 0, "disagree": 1}, "mean_difference": 0.8, "mean_absolute_difference_as_percent_of_the_mean_size": 21.1, "mean_absolute_difference_in_changes_between_members_as_percent_of_their_mean_size": 288.9}}}, {"quantity": "the crystal's ionisation energy through the film's faces, as their mean, in eV", "methods_and_checks": ["Single points, in VASP unless another code is named, on r²SCAN+rVV10 structures that the learned potential PET-MAD searched, at 0 K with static nuclei. One-shot HSE06 is HSE06's energy and levels on r²SCAN+rVV10's orbitals, without self-consistency. The crystals' ionisation energies in HSE06, one-shot or self-consistent, against 9 from photoemission on oxides and GaN: 7% off on average (our mark is 10%), and 3 are too large in size; the changes between them are 71% off (mark 50%), and 24 of 27 go the right way. This missed our marks. A search with twice the effort, from another seed, found a lower form, by over 0.02 J/m², in 3 of 34 films with an ending or moved ions that keep their phase. The largest gain was 0.09 J/m², or 8% of their mean surface energy. The records give the forms so found, but a film with no such start may have missed as much. With hydrogen on the faces, the levels depend on which of several nearly tied arrangements is lowest. In 33 of our first 94 watered films with several forms, those within 0.1 eV of each other differed by over 0.5 eV in the vacuum's step, and by up to 1.9 eV, or 30% of an ionisation energy. One-shot gaps are wider than self-consistent ones by 10% in TiO2, 32% in CeO2, and within 5% of them in our other compounds that had both."], "members": [{"member": "n = 1", "r²SCAN+rVV10": 6.51, "one-shot HSE06": 7.24, "HSE06": 7.22}, {"member": "n = 2", "note": "The first empty level of the film lies so near the vacuum's that it may be a state of the vacuum.", "r²SCAN+rVV10": 4.66, "one-shot HSE06": 5.39, "HSE06": 5.32}], "agreement": {"margin": 0.05, "all methods": {"on_each_member's_sign": {"agree": 2, "disagree": 0}, "on_each_pair's_order": {"agree": 1, "disagree": 0}}, "one-shot HSE06 against r²SCAN+rVV10": {"on_each_member's_sign": {"agree": 2, "disagree": 0}, "on_each_pair's_order": {"agree": 1, "disagree": 0}, "mean_difference": 0.73, "mean_absolute_difference_as_percent_of_the_mean_size": 13.1, "mean_absolute_difference_in_changes_between_members_as_percent_of_their_mean_size": 0.0}, "HSE06 against r²SCAN+rVV10": {"on_each_member's_sign": {"agree": 2, "disagree": 0}, "on_each_pair's_order": {"agree": 1, "disagree": 0}, "mean_difference": 0.685, "mean_absolute_difference_as_percent_of_the_mean_size": 12.3, "mean_absolute_difference_in_changes_between_members_as_percent_of_their_mean_size": 2.7}}}, {"quantity": "the energy of the change from the bare film, against free NH3 at 0 K, in eV for each (NH3 taken up)", "methods_and_checks": ["Single points, in VASP unless another code is named, on r²SCAN+rVV10 structures that the learned potential PET-MAD searched, at 0 K with static nuclei. One-shot HSE06 is HSE06's energy and levels on r²SCAN+rVV10's orbitals, without self-consistency. r²SCAN+rVV10's adsorption energies of water, with no vibrations, against 10 heats measured on oxides' powders: 39% off on average (our mark is 25%), and 10 are too large in size; the changes between them are 59% off (mark 50%), and 26 of 33 go the right way. This missed our marks. r²SCAN+rVV10's adsorption energies of water and ammonia, with no vibrations, against 6 from thermal desorption off single faces of TiO2 and MgO: 24% off on average (our mark is 25%), and 5 are too large in size; the changes between them are 40% off (mark 50%), and 6 of 6 go the right way. This met our marks. r²SCAN+rVV10's surface energies with water, against 7 measured on powders: 62% off on average (our mark is 25%), and 0 are too large in size; the changes between them are 92% off (mark 50%), and 13 of 17 go the right way. This missed our marks. A search with twice the effort, from another seed, found a lower form, by over 0.02 J/m², in 3 of 34 films with an ending or moved ions that keep their phase. The largest gain was 0.09 J/m², or 8% of their mean surface energy. The records give the forms so found, but a film with no such start may have missed as much."], "members": [{"member": "n = 1", "r²SCAN+rVV10": -1.512, "r²SCAN": -1.295, "PBEsol": -1.405, "LDA": -1.959, "one-shot HSE06": -1.162, "HSE06": -1.168}, {"member": "n = 2", "note": "The first empty level of the film lies so near the vacuum's that it may be a state of the vacuum.", "r²SCAN+rVV10": -1.179, "r²SCAN": -0.979, "PBEsol": -1.041, "LDA": -1.503, "one-shot HSE06": -0.824, "HSE06": -0.829}], "agreement": {"margin": 0.03, "all methods": {"on_each_member's_sign": {"agree": 2, "disagree": 0}, "on_each_pair's_order": {"agree": 1, "disagree": 0}}, "r²SCAN against r²SCAN+rVV10": {"on_each_member's_sign": {"agree": 2, "disagree": 0}, "on_each_pair's_order": {"agree": 1, "disagree": 0}, "mean_difference": 0.209, "mean_absolute_difference_as_percent_of_the_mean_size": 15.5, "mean_absolute_difference_in_changes_between_members_as_percent_of_their_mean_size": 5.1}, "PBEsol against r²SCAN+rVV10": {"on_each_member's_sign": {"agree": 2, "disagree": 0}, "on_each_pair's_order": {"agree": 1, "disagree": 0}, "mean_difference": 0.123, "mean_absolute_difference_as_percent_of_the_mean_size": 9.1, "mean_absolute_difference_in_changes_between_members_as_percent_of_their_mean_size": 9.3}, "LDA against r²SCAN+rVV10": {"on_each_member's_sign": {"agree": 2, "disagree": 0}, "on_each_pair's_order": {"agree": 1, "disagree": 0}, "mean_difference": -0.385, "mean_absolute_difference_as_percent_of_the_mean_size": 28.7, "mean_absolute_difference_in_changes_between_members_as_percent_of_their_mean_size": 36.9}, "one-shot HSE06 against r²SCAN+rVV10": {"on_each_member's_sign": {"agree": 2, "disagree": 0}, "on_each_pair's_order": {"agree": 1, "disagree": 0}, "mean_difference": 0.353, "mean_absolute_difference_as_percent_of_the_mean_size": 26.2, "mean_absolute_difference_in_changes_between_members_as_percent_of_their_mean_size": 1.5}, "HSE06 against r²SCAN+rVV10": {"on_each_member's_sign": {"agree": 2, "disagree": 0}, "on_each_pair's_order": {"agree": 1, "disagree": 0}, "mean_difference": 0.347, "mean_absolute_difference_as_percent_of_the_mean_size": 25.8, "mean_absolute_difference_in_changes_between_members_as_percent_of_their_mean_size": 1.8}}}, {"quantity": "the mean surface stress, in N/m", "methods_and_checks": ["Single points, in VASP unless another code is named, on r²SCAN+rVV10 structures that the learned potential PET-MAD searched, at 0 K with static nuclei. One-shot HSE06 is HSE06's energy and levels on r²SCAN+rVV10's orbitals, without self-consistency. It hasn't been checked against measurements. A search with twice the effort, from another seed, found a lower form, by over 0.02 J/m², in 3 of 34 films with an ending or moved ions that keep their phase. The largest gain was 0.09 J/m², or 8% of their mean surface energy. The records give the forms so found, but a film with no such start may have missed as much."], "members": [{"member": "n = 1", "r²SCAN+rVV10": 0.21}, {"member": "n = 2", "note": "The first empty level of the film lies so near the vacuum's that it may be a state of the vacuum.", "r²SCAN+rVV10": -0.84}]}]}